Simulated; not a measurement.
{"formula": "Sc2FeAl4Ge2", "space_group": "I4/mmm", "property": "relaxed structure and formation energy", "method": {"name": "r²SCAN", "program": "dft", "known_error": "On magnetic metals in our tests, it missed measured formation enthalpies by 0.08 eV per atom and volumes by 2% on average. Its competing phases and elements may have used any of our builds. Put on one zero, their energies agreed within 0.13 meV per atom in nine of ten, but about one magnetic run in fifty ended in another state."}, "notes": ["A learned potential took the relaxation's first steps, and DFT finished it. No distortion of lower symmetry was looked for, except any that an order of spins or orbitals brings, so the crystal may be unstable against one.", "The hull is built from a list of measured and predicted phases of these elements, in the same method. Most of those were relaxed by a learned potential and then loosely by DFT, which in a few left the potential's cell as it was.", "In our tests the cohesive energies of 22 transition metals missed by 0.4 eV per atom on average, and a compound carries its elements' errors in proportion.", "The states at the Fermi level are averaged over about 0.1 eV.", "The formation energy is relative to hcp Sc (ferromagnetic in r²SCAN, unlike the real metal; the moments lower that metal by about 40 meV per Sc atom), ferromagnetic bcc Fe, fcc Al and diamond Ge.", "Our list of phases has no other structure of this formula, so none was compared.", "r²SCAN puts the magnetic metals Cr, Fe and Co too low in energy beside many of their compounds, so one that has been made can seem unstable, most of all where that element is among its competing phases. In our tests, the formation energies of CoSb, Co₂P, Zr₂Co, HfCo₂, FeGe, FeSi and Cr₃Si lay about 0.1 to 0.2 eV per atom above measured ones, but those of Pt's alloys with Cr or Fe (CrPt₃, FePt, FePt₃ and Fe₃Pt) lay about as far below.", "r²SCAN can give a metal moments that are too large, or that the real one lacks, and can choose the wrong order."], "values": {"formation_energy_eV_per_atom": -0.526, "energy_above_hull_meV_per_atom": 0, "cohesive_energy_eV_per_atom": 4.4, "band_gap_eV": 0.0, "states_at_fermi_level_per_eV_per_atom": 0.38, "unenhanced_sommerfeld_coefficient_mJ_per_K2_per_mol_of_atoms": 0.89, "density_g_per_cm3": 4.33, "volume_Å3_per_atom": 17.0, "magnetic_order": "antiferromagnetic", "kind_of_order_is_decided_in_this_method": true, "net_moment_μB_per_formula_unit": 0.0, "dimensions_of_bonding": 3, "is_polar": false, "nearest_neighbours_Å": {"Fe–Al": 2.4, "Sc–Ge": 2.77}, "neighbours": {"Sc": "5 Ge (1 at 2.77 and 4 at 2.86 Å) and 4 Al at 2.96 Å", "Fe": "8 Al at 2.40 Å [cube]", "Al": "2 Fe at 2.40 Å, 5 Al (1 at 2.60 and 4 at 2.85 Å), 2 Ge at 2.78 Å and 2 Sc at 2.96 Å", "Ge": "5 Sc (1 at 2.77 and 4 at 2.86 Å) and 4 Al at 2.78 Å"}, "shortest_distances_of_other_pairs_Å": {"Sc–Fe": 3.47, "Sc–Sc": 3.8}, "lowest_mixture_of_other_formulas": [{"formula": "Fe4Al13", "space_group": "C2/m", "share_of_atoms": 0.472, "formation_energy_eV_per_atom": -0.221, "structure_is_from": "the Materials Project"}, {"formula": "ScGe", "space_group": "Cmcm", "share_of_atoms": 0.278, "formation_energy_eV_per_atom": -0.895, "structure_is_from": "the Materials Project"}, {"formula": "ScAlGe", "space_group": "Cmcm", "share_of_atoms": 0.25, "formation_energy_eV_per_atom": -0.639, "structure_is_from": "the Materials Project"}], "energy_above_that_mixture_meV_per_atom": -13}, "structure": {"cell": {"a": 4.025, "c": 18.889}, "sites": [["Sc", "4e", 0, 0, 0.1835], ["Fe", "2a", 0, 0, 0], ["Al", "8g", 0, 0.5, 0.0687], ["Ge", "4e", 0, 0, 0.3299]], "relaxed_in": "r²SCAN", "before_relaxation": {"source": "a guess, made by putting other elements into another crystal's structure, and relaxing or resizing it with learned potentials", "space_group": "I4/mmm", "cell": {"a": 4.01, "c": 18.939}, "sites": [["Sc", "4e", 0, 0, 0.1832], ["Fe", "2a", 0, 0, 0], ["Al", "8g", 0, 0.5, 0.0678], ["Ge", "4e", 0, 0, 0.3304]]}}, "notes_on_the_results": {"notes": ["The relaxed crystal is itself among the listed phases, one built by analogy with a form of Gd₂FeAl₄Ge₂."]}, "run_times": {"relaxation_and_ground_state": ["The learned potential PET-OMat, first guess at the structure, which DFT may not use (9 atoms): 7 s on 4 vCPUs (Intel Xeon).", "r²SCAN single point, 10 runs: from 6 s (9 atoms, 243 k-points, light settings) to 41 s (9 atoms, 576 k-points, spin-polarised) on 4 vCPUs (AMD EPYC), summing to 3.0 min.", "r²SCAN single point, 3 runs (18 atoms, spin-polarised): from 8 s (100 k-points, light settings) to 21 s (288 k-points) on 16 vCPUs (AMD EPYC), summing to 38 s.", "r²SCAN relaxation, 2 runs (9 atoms, 243 k-points): 12 s (5 steps) and 14 s (7 steps) on 4 vCPUs (AMD EPYC).", "r²SCAN relaxation, 3 runs (spin-polarised, 7 steps): from 15 s (9 atoms, 243 k-points) to 20 s (18 atoms, 128 k-points) on 16 vCPUs (AMD EPYC), summing to 52 s.", "r²SCAN single point with band energies (18 atoms, 288 k-points, bands at 148 k-points, spin-polarised): 40 s on 16 vCPUs (AMD EPYC).", "Together these used 49 vCPU-minutes."]}}